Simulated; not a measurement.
{"formula": "CrO(SO4)", "space_group": "Pnma", "property": "magnetic ground state among collinear orders", "method": {"name": "r²SCAN+U (U = 1 eV on Cr)", "program": "dft", "known_error": "On oxides and halides with a U in our tests, it told rightly whether a magnet has a net moment or is an antiferromagnet in 158 of 184, missed measured ordered moments by 0.3 μB on average, and gave an order to 10 of 11 that really have none. Its competing phases and elements may have used any of our builds. Put on one zero, their energies agreed within 0.13 meV per atom in nine of ten, but about one magnetic run in fifty ended in another state."}, "notes": ["The moments are spins alone, and a site's is that within a sphere whose radius is about 0.4 of its atom's shortest bond.", "A label such as O3 counts that element's sites, in the structure's order."], "caution": "Some of these results are doubtful; see the notes after them.", "values": {"magnetic_order": "antiferromagnetic", "kind_of_order_is_decided_in_this_method": false, "net_moment_μB_per_formula_unit": 0.0, "site_moments_μB": {"Cr": [1.81, -1.81], "O3": [0.31, -0.31]}, "list_of_orders": [{"order": "the ground state's order (spins opposed in none of the Cr–Cr pairs at 3.46 Å, half at 5.04 Å, all at 6.26 Å and none at 7.22 Å)", "energy_meV_per_magnetic_atom": -1.4}, {"order": "spins opposed in none of the Cr–Cr pairs at 3.46 Å, half at 5.04 Å, all at 6.26 Å and all at 7.22 Å", "energy_meV_per_magnetic_atom": -1.4}, {"order": "spins opposed in none of the Cr–Cr pairs at 3.46 Å, all at 5.04 Å, none at 6.26 Å and none at 7.22 Å", "energy_meV_per_magnetic_atom": -1.0}, {"order": "spins opposed in none of the Cr–Cr pairs at 3.46 Å, half at 5.04 Å, none at 6.26 Å and all at 7.22 Å", "energy_meV_per_magnetic_atom": -0.5}, {"order": "parallel spins", "energy_meV_per_magnetic_atom": 0}, {"order": "spins opposed in all of the Cr–Cr pairs at 3.46 Å, all at 5.04 Å, none at 6.26 Å and none at 7.22 Å", "energy_meV_per_magnetic_atom": 311}]}, "structure": {"cell": {"a": 6.927, "b": 6.264, "c": 7.217}, "sites": [["Cr", "4c", 0.126, 0.25, 0.2449], ["S", "4c", 0.3725, 0.25, 0.6292], ["O", "4c", 0.0528, 0.25, 0.9828], ["O", "4c", 0.1981, 0.25, 0.5127], ["O", "4c", 0.377, 0.25, 0.1925], ["O", "8d", 0.1267, 0.5647, 0.2542]], "relaxed_in": "r²SCAN+U (U = 1 eV on Cr)", "starting_structure": "a guess, made by putting other elements into another crystal's structure, and relaxing or resizing it with learned potentials"}, "ground_state": {"method": "r²SCAN+U", "program": "dft", "energy_above_hull_meV_per_atom": 63}, "notes_on_the_results": {"notes": ["By their coarse meshes of k-points, the list's energies can be several meV off.", "The magnetic order is undecided, since the lowest states are too close to rank with confidence. One of them has a net moment of 2.0 μB per formula unit, and the values are for another. Spins are parallel out to 3.46 Å, and opposed in half of the Cr–Cr pairs at 5.04 Å and in half at 5.08 Å. The spins form (010) layers 3.1 Å apart, two up and two down. The pairs that O bridges at over 140° are Cr–O–Cr at 3.46 Å (153°), all parallel.", "This is the lowest state found from 21 collinear starts. The list's distances and energies, per Cr, are from rougher runs with fewer k-points, on the structure relaxed from parallel spins. With the full k-points, and relaxed only where that promised a gain, this state lies 1.3 meV per Cr below parallel spins. Relaxing this order promised next to no gain, so its structure is the one to which the parallel start relaxed. The list leaves out further states, from +82 up.", "The electrons with a U may settle in several states, and this is the lowest that a search found in this cell.", "The crystal comes out as a metal with its U, which suits insulators: a U favours moments, and an order of charges or orbitals that would open a gap can be missed."]}}